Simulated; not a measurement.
{"formula": "RbHgBeF6", "space_group": "C2", "property": "Bader charges", "method": {"name": "r²SCAN, with Bader's analysis of the density", "program": "our DFT code", "known_error": "In our tests on over 100 crystals, our DFT code's and VASP's mean charges of an element differed by 0.01 e in the median, and by about 0.3 e at most, in perchlorates, where our DFT code's match a calculation with all the electrons."}, "notes": ["Sites are numbered by element in the order of the structure's list, and are given only where an element's atoms differ by 0.05 e or more.", "A Bader charge is not an oxidation state: in a salt it's usually smaller, and in an alloy it also counts how the atoms share the space.", "Our own script averages the atoms' charges, and gives any maximum of the density on a bond between two like atoms of a non-metal or metalloid to those atoms.", "The values leave out spin–orbit coupling.", "The remaining notes are on the crystal's structure and ground state.", "r²SCAN can choose the wrong magnetic order, or give one to a crystal that really has none."], "caution": "The crystal's structure or ground state is in some doubt; see the notes after the results.", "structure": {"cell": {"a": 5.389, "b": 9.197, "c": 5.885, "beta": 92.06}, "sites": [["Rb", "2a", 0, 0, 0], ["Hg", "2b", 0, 0.2916, 0.5], ["Be", "2b", 0, 0.6155, 0.5], ["F", "4c", 0.1822, 0.5164, 0.3772], ["F", "4c", 0.1612, 0.7127, 0.6672], ["F", "4c", 0.1703, 0.2895, 0.8064]], "relaxed_in": "r²SCAN", "starting_structure": "a calculated one from the Alexandria database"}, "values": {"mean_charges_e": {"Rb": 0.94, "Hg": 1.6, "Be": 1.78, "F": -0.72}, "charges_of_unlike_sites_e": {"F1": -0.83, "F2": -0.75, "F3": -0.58}, "mean_basin_volumes_Å3": {"Rb": 27.4, "Hg": 16.3, "Be": 1.3, "F": 16.0}}, "ground_state": {"method": "r²SCAN", "program": "our DFT code", "energy_above_hull_meV_per_atom": 49, "magnetic_order": "antiferromagnetic"}, "notes_on_the_results": {"notes": ["The basins leave out 3% of the cell, where the density is under 0.001 electrons per bohr³.", "The remaining notes are on the crystal's structure and ground state.", "The crystal's relaxation moved far from the starting structure.", "Where a spin is spread over several atoms, as here, the gap in r²SCAN was typically about half of HSE06's in our tests."]}, "run_times": {"this_property": ["Our DFT code, r²SCAN single point with Bader charges (18 atoms, 128 k-points, spin-polarised): 37 s on 16 vCPUs (Intel Xeon)."]}}